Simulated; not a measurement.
{"material": "amorphous SiO₂/largely crystalline HfO₂ with an oxide layer of P", "family": "dipole layers between amorphous silica and largely crystalline hafnia", "design": {"dopant": "P", "codopant": null, "share": 50}, "added_cations_1e14_per_cm2": {"P": 7.26}, "method": "Learned potentials made this structure. NEP89 quenched the two films, and PET-MAD relaxed them, and then, with every mass set to 25 u, melted the middle of the stack at 5000 K, held it at 3200 K for 4.5 ps, cooled it to 1400 K in 9 ps and then to 100 K, and relaxed it. r²SCAN at 500 eV (PAW, Γ point, dipole correction) then relaxed it for up to 12 steps, towards 0.12 eV/Å. Atoms tagged 0 stayed where the potentials put them, and those tagged 2 moved as one body. The undoped stacks' and crystalline oxides' values were calculated beforehand in the DFT code, with the same PAW files. A threshold shift is the vacuum step of a blank, which is the same stack with a layer of HfO₂, less this stack's. In trials with P alone, no chain of bonds joined the silica to the hafnia in 3 of 16 cells. The shift of such a cell is that of two separate faces with the oxide between them, and not of a bonded gate stack.", "check_against_measurements": "This method missed its check: for six elements, differences between mean shifts were 0.32 V off, where 0.25 was allowed and predicting no change gives 0.44. That supports a large change's direction, and not its size. The other quantities are unchecked. No measured shift was compared for P.", "limits": "There is no silicon channel, gate metal or fixed charge, and the layer was put at the interface by hand. The potentials have no explicit long-range electrostatics. PET-MAD's energies favour large dipoles more than r²SCAN's do, so it probably exaggerates differences between layers. The slab's free faces can set its gap. The melt's height is fixed by an assumed volume for each oxide, which the added thickness mostly repeats.", "note": "This is one small glass. Its step scatters from glass to glass by 0.6 to 1.2 V, depending on the layer, so only the mean of many is a prediction. A state's shares are as the DFT code divides it among the atoms, and another division would give other shares.", "zero_of_the_shifts": "The blank only adds HfO₂ to HfO₂, which should shift nothing, yet its vacuum step lies 0.26 ± 0.05 V from that of the stack with no layer, for an unknown cause. So the zero of these shifts is unsure by about that much, and those from the blank were mostly more negative than the measured ones.", "threshold_shift_of_all_cells_V": {"mean": -0.386, "standard_error": 0.126, "cells": 123, "mean_from_the_stack_with_no_layer": -0.117}, "r2SCAN": {"vacuum_step_hafnia_less_silica_eV": -2.527, "slab_gap_eV": 3.397, "highest_filled_state_shares": {"Si": 0.0, "O": 0.94, "Hf": 0.01, "P": 0.05}, "lowest_empty_state_shares": {"Si": 0.0, "O": 0.39, "Hf": 0.61, "P": 0.0}, "threshold_shift_V": 0.749, "largest_force_left_eV_per_angstrom": 0.078, "dopants": {"P": {"effective_coordination_number": 3.89, "oxygen_bond_angstrom": 1.538, "share_of_its_oxygens_on_Si": 0.07, "share_of_its_oxygens_on_Hf": 0.72}}, "Si_O_Si_bridges": 47, "oxygens_on_one_Si": 2, "O_O_bonds": 0}, "structure_from_the_learned_potentials": {"cell_angstrom": [10.5, 10.5, 30.0], "elements": "Si O O Si O O O O O O O O O O Si O O O O Si O Si O Si O O O Si O O Si O Si Si O O O O O Si O O Si Si Si Si Si O O O O O O Si Si O O O Si Si Si Si O O O O O O Si Si O O O O O Hf O O Hf Hf O O O Hf Hf O Hf O Hf O O Hf O O O O O O O O O O Hf Hf O Hf O Hf Hf Hf O O Hf O O O O O O O O Hf O O O O O O Hf O O Hf O Hf Hf O Hf O Hf Hf Hf O O O P O P O O O O O O O O O P O O O P O O O P P P P O O O O", "tags": "0110000011001011011111110101001001100110111010111110011011000011000001101222211212122212221112222212212111211111211122111211212112221111222121221111111111111111111111111111", "positions_angstrom": [[5.218, 5.362, 7.769], [9.324, 4.661, 13.21], [8.094, 3.889, 9.125], [4.324, 3.213, 5.88], [1.137, 1.319, 5.696], [6.629, 0.207, 5.899], [0.399, 10.289, 7.85], [4.559, 6.758, 7.21], [2.246, 4.551, 9.61], [2.653, 0.376, 12.284], [2.836, 3.386, 5.238], [2.194, 7.564, 6.426], [0.957, 8.269, 9.616], [7.838, 1.337, 8.016], [1.535, 3.167, 9.149], [9.975, 5.954, 9.804], [4.456, 1.588, 6.009], [9.06, 9.164, 9.597], [5.561, 6.683, 11.627], [9.178, 1.344, 11.837], [5.324, 5.315, 9.4], [4.541, 9.699, 9.146], [4.033, 0.217, 10.249], [6.402, 2.405, 11.727], [0.028, 6.51, 5.278], [9.147, 10.253, 12.056], [10.154, 7.907, 7.431], [0.382, 7.091, 10.574], [5.563, 3.87, 5.004], [4.366, 4.037, 7.303], [1.752, 1.706, 11.979], [4.326, 9.26, 6.058], [7.028, 4.199, 5.706], [9.487, 4.712, 8.856], [1.798, 6.624, 11.183], [3.38, 8.829, 8.422], [7.637, 2.713, 5.914], [9.912, 7.773, 11.667], [5.178, 1.47, 12.29], [1.472, 2.885, 5.975], [3.762, 4.886, 11.614], [7.381, 8.466, 11.607], [5.823, 8.249, 11.359], [0.607, 7.782, 6.108], [2.271, 5.098, 11.135], [0.201, 0.11, 6.229], [8.85, 8.926, 11.225], [6.127, 4.015, 11.713], [0.181, 1.714, 12.38], [4.886, 9.268, 12.242], [5.557, 8.619, 9.794], [1.792, 2.91, 7.566], [9.182, 0.542, 5.918], [5.251, 5.207, 11.046], [7.927, 2.255, 9.336], [9.522, 5.233, 7.327], [6.548, 2.025, 10.147], [1.876, 2.124, 10.379], [10.381, 8.952, 8.663], [7.81, 1.194, 6.414], [5.103, 0.162, 6.45], [3.623, 8.076, 6.997], [10.476, 3.485, 9.135], [9.12, 1.64, 10.247], [5.194, 0.178, 8.058], [0.514, 9.245, 5.394], [6.644, 5.122, 7.001], [0.252, 3.848, 5.502], [9.777, 5.136, 5.74], [4.222, 0.212, 11.85], [1.072, 4.42, 12.046], [8.309, 4.967, 5.018], [5.357, 2.473, 19.503], [5.407, 8.485, 23.171], [5.408, 5.766, 22.987], [1.91, 7.02, 24.568], [1.909, 5.767, 22.987], [0.191, 8.267, 16.283], [1.635, 7.394, 15.094], [5.405, 1.765, 24.56], [7.171, 9.862, 21.416], [3.655, 0.472, 24.925], [3.633, 4.676, 21.144], [7.156, 9.603, 23.457], [0.157, 4.358, 23.474], [1.904, 3.24, 23.178], [7.015, 8.75, 18.323], [7.154, 2.912, 24.994], [8.904, 1.765, 24.562], [8.907, 3.243, 23.181], [2.566, 2.678, 13.04], [5.415, 6.472, 21.005], [4.152, 6.897, 17.395], [7.156, 8.167, 24.99], [1.9, 0.517, 22.973], [8.911, 5.771, 22.993], [8.904, 0.518, 22.974], [1.909, 8.487, 23.17], [10.379, 9.654, 21.369], [0.155, 2.912, 24.996], [5.405, 0.514, 22.972], [7.2, 7.131, 21.158], [3.657, 4.355, 23.467], [1.938, 0.595, 20.722], [4.853, 1.538, 17.024], [9.09, 7.944, 21.036], [3.658, 8.169, 24.989], [6.6, 1.967, 17.864], [8.764, 0.567, 20.684], [3.516, 3.244, 19.625], [0.975, 0.164, 16.809], [4.948, 8.196, 19.642], [5.408, 7.019, 24.569], [0.171, 6.937, 20.656], [3.386, 7.347, 21.214], [6.439, 0.156, 19.002], [7.154, 0.47, 24.929], [3.66, 5.724, 24.942], [3.664, 7.796, 15.152], [8.668, 9.107, 19.482], [3.472, 1.81, 21.135], [3.658, 9.603, 23.453], [8.108, 9.366, 16.848], [3.32, 4.438, 14.691], [7.158, 5.724, 24.947], [0.22, 1.632, 20.719], [8.908, 8.49, 23.179], [1.46, 3.989, 19.428], [10.076, 3.375, 19.807], [5.407, 3.239, 23.175], [0.165, 5.724, 24.95], [1.904, 1.765, 24.561], [3.622, 4.532, 17.925], [5.708, 0.952, 20.897], [1.657, 5.671, 20.803], [0.117, 4.405, 21.432], [0.159, 9.605, 23.455], [0.152, 0.47, 24.93], [8.91, 7.022, 24.575], [2.985, 0.902, 16.976], [7.157, 4.357, 23.472], [2.4, 6.424, 19.022], [3.655, 2.913, 24.99], [0.162, 8.168, 24.989], [2.423, 3.305, 14.468], [3.958, 9.803, 21.306], [0.393, 9.727, 15.776], [1.371, 9.424, 14.612], [3.378, 9.368, 17.02], [6.11, 5.084, 19.79], [9.59, 10.379, 15.197], [0.805, 6.177, 13.815], [1.951, 6.043, 16.601], [7.319, 1.908, 21.295], [0.865, 3.77, 14.454], [7.28, 6.62, 18.245], [2.967, 5.888, 17.721], [2.4, 9.216, 19.655], [5.699, 8.576, 16.663], [2.5, 1.496, 18.836], [0.261, 4.778, 13.371], [2.435, 2.156, 15.494], [8.741, 1.942, 19.112], [7.838, 2.057, 12.454], [3.61, 8.61, 20.342], [7.276, 5.154, 18.726], [8.02, 10.387, 15.661], [4.255, 8.224, 16.493], [6.958, 4.056, 17.705], [8.638, 4.828, 19.38], [7.175, 10.061, 14.523], [7.766, 1.242, 16.373]]}, "structure_after_r2SCAN": {"cell_angstrom": [10.5, 10.5, 30.0], "elements": "Si O O Si O O O O O O O O O O Si O O O O Si O Si O Si O O O Si O O Si O Si Si O O O O O Si O O Si Si Si Si Si O O O O O O Si Si O O O Si Si Si Si O O O O O O Si Si O O O O O Hf O O Hf Hf O O O Hf Hf O Hf O Hf O O Hf O O O O O O O O O O Hf Hf O Hf O Hf Hf Hf O O Hf O O O O O O O O Hf O O O O O O Hf O O Hf O Hf Hf O Hf O Hf Hf Hf O O O P O P O O O O O O O O O P O O O P O O O P P P P O O O O", "tags": "0110000011001011011111110101001001100110111010111110011011000011000001101222211212122212221112222212212111211111211122111211212112221111222121221111111111111111111111111111", "positions_angstrom": [[5.218, 5.362, 7.769], [9.207, 4.52, 12.922], [8.096, 3.889, 9.127], [4.324, 3.213, 5.88], [1.137, 1.319, 5.696], [6.629, 0.207, 5.899], [0.399, 10.289, 7.85], [4.559, 6.758, 7.21], [2.263, 4.582, 9.582], [2.64, 0.377, 12.289], [2.836, 3.386, 5.238], [2.194, 7.564, 6.426], [0.954, 8.282, 9.628], [7.838, 1.337, 8.016], [1.549, 3.189, 9.141], [9.964, 5.968, 9.799], [4.456, 1.588, 6.009], [9.053, 9.165, 9.593], [5.607, 6.672, 11.622], [9.178, 1.348, 11.821], [5.324, 5.309, 9.401], [4.541, 9.697, 9.141], [4.024, 0.208, 10.25], [6.388, 2.385, 11.721], [0.028, 6.51, 5.278], [9.173, 10.258, 12.052], [10.154, 7.907, 7.431], [0.361, 7.103, 10.572], [5.563, 3.87, 5.004], [4.366, 4.037, 7.303], [1.754, 1.711, 11.958], [4.326, 9.26, 6.058], [7.028, 4.199, 5.706], [9.488, 4.714, 8.855], [1.77, 6.639, 11.208], [3.38, 8.829, 8.422], [7.637, 2.713, 5.914], [9.887, 7.777, 11.667], [5.165, 1.451, 12.282], [1.472, 2.885, 5.975], [3.755, 4.924, 11.618], [7.366, 8.519, 11.62], [5.818, 8.246, 11.355], [0.607, 7.782, 6.108], [2.273, 5.124, 11.106], [0.201, 0.11, 6.229], [8.842, 8.94, 11.217], [6.1, 3.992, 11.716], [0.182, 1.728, 12.351], [4.844, 9.236, 12.234], [5.56, 8.62, 9.793], [1.792, 2.91, 7.566], [9.182, 0.542, 5.918], [5.252, 5.204, 11.043], [7.921, 2.258, 9.33], [9.522, 5.233, 7.327], [6.545, 2.013, 10.143], [1.911, 2.15, 10.373], [10.381, 8.952, 8.663], [7.81, 1.194, 6.414], [5.103, 0.162, 6.45], [3.623, 8.076, 6.997], [10.491, 3.505, 9.152], [9.117, 1.645, 10.237], [5.194, 0.178, 8.058], [0.514, 9.245, 5.394], [6.644, 5.122, 7.001], [0.252, 3.848, 5.502], [9.777, 5.136, 5.74], [4.209, 0.194, 11.848], [1.066, 4.405, 11.978], [8.309, 4.967, 5.018], [4.89, 2.446, 19.486], [4.871, 8.493, 23.161], [4.872, 5.774, 22.977], [1.374, 7.029, 24.559], [1.373, 5.775, 22.977], [-0.164, 8.271, 16.242], [1.248, 7.37, 15.018], [4.869, 1.773, 24.55], [6.64, 9.85, 21.406], [3.119, 0.48, 24.915], [3.138, 4.7, 21.136], [6.62, 9.611, 23.447], [-0.379, 4.366, 23.464], [1.368, 3.248, 23.168], [6.576, 8.75, 18.276], [6.617, 2.92, 24.984], [8.368, 1.773, 24.553], [8.37, 3.252, 23.172], [2.529, 2.684, 13.057], [4.875, 6.476, 20.991], [3.695, 6.889, 17.397], [6.62, 8.175, 24.981], [1.364, 0.525, 22.964], [8.374, 5.78, 22.983], [8.367, 0.526, 22.964], [1.372, 8.495, 23.16], [9.811, 9.628, 21.376], [-0.382, 2.92, 24.986], [4.869, 0.522, 22.963], [6.659, 7.111, 21.179], [3.12, 4.363, 23.457], [1.478, 0.622, 20.668], [4.506, 1.459, 17.03], [8.572, 7.9, 21.055], [3.122, 8.177, 24.98], [6.236, 1.972, 17.867], [8.255, 0.529, 20.645], [3.074, 3.252, 19.608], [0.641, 0.175, 16.666], [4.421, 8.216, 19.649], [4.871, 7.027, 24.56], [-0.321, 6.929, 20.688], [2.827, 7.372, 21.21], [6.047, 0.145, 19.01], [6.617, 0.479, 24.92], [3.124, 5.732, 24.932], [3.264, 7.752, 15.124], [8.179, 9.047, 19.492], [2.952, 1.854, 21.142], [3.121, 9.612, 23.443], [7.708, 9.375, 16.842], [3.073, 4.497, 14.734], [6.622, 5.732, 24.937], [-0.276, 1.6, 20.66], [8.372, 8.498, 23.169], [0.978, 3.97, 19.427], [9.6, 3.369, 19.802], [4.871, 3.247, 23.165], [-0.371, 5.733, 24.94], [1.367, 1.773, 24.552], [3.138, 4.528, 17.911], [5.224, 0.941, 20.882], [1.158, 5.669, 20.786], [-0.393, 4.388, 21.42], [-0.378, 9.614, 23.445], [-0.384, 0.478, 24.92], [8.374, 7.03, 24.565], [2.636, 0.892, 16.943], [6.62, 4.366, 23.462], [1.912, 6.412, 19.001], [3.118, 2.921, 24.981], [-0.375, 8.176, 24.979], [2.245, 3.327, 14.448], [3.397, 9.823, 21.288], [0.019, 9.711, 15.681], [0.941, 9.381, 14.482], [3.01, 9.355, 16.982], [5.589, 5.09, 19.781], [9.192, 10.366, 15.168], [0.527, 6.119, 13.728], [1.504, 6.045, 16.561], [6.82, 1.889, 21.288], [0.674, 3.719, 14.339], [6.815, 6.62, 18.27], [2.496, 5.888, 17.7], [1.887, 9.226, 19.605], [5.302, 8.493, 16.615], [2.103, 1.49, 18.8], [0.116, 4.7, 13.21], [2.211, 2.191, 15.49], [8.221, 1.939, 19.096], [7.82, 2.018, 12.45], [3.074, 8.616, 20.322], [6.791, 5.158, 18.753], [7.632, 10.397, 15.652], [3.849, 8.183, 16.465], [6.508, 4.065, 17.722], [8.129, 4.829, 19.45], [6.766, 10.081, 14.529], [7.398, 1.252, 16.368]]}, "run_times": ["melt and quench of 2 cells with the learned potential PET-MAD, 64 runs (172 atoms): 2,562 to 6,478 s each on 4 vCPUs (AMD EPYC, Intel Xeon).", "r²SCAN relaxation, 127 runs (172 atoms): 106 to 929 s each on 16 vCPUs (AMD EPYC, Intel Xeon).", "HSE06 single point, 4 runs (172 atoms): 365 to 768 s each on 16 vCPUs (AMD EPYC, Intel Xeon)."]}